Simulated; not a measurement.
{"material": "CoSi₂ on GaN(10-10)", "family": "contacts to nitride semiconductors", "design": {"semiconductor": "GaN", "face": "(10-10)", "contact": "CoSi2"}, "name": "CoSi₂ on GaN(10-10)", "semiconductor": "GaN", "semiconductor_face": "(10-10)", "contact": "CoSi2", "contact_structure": "fluorite type", "contact_space_group": "Fm-3m", "spin": "none, so any magnetic order is left out", "terminating_element": null, "segregated_element": null, "method": "Periodic cells of alternating semiconductor and contact, each with two interfaces and its own orientation of the contact, which takes the strain. The learned potential PET-MAD chose each cell's endings and arrangement. Our DFT code then relaxed all but the semiconductor's middle in r²SCAN (PAW, 480 eV). A barrier joins r²SCAN's Fermi level to the bulk's HSE06 band edges through the electrostatic potential in that middle, with spin–orbit coupling in the valence edge. It and the interface energy are means of the cell's two interfaces. The interface energy is against the bulk semiconductor and the strained contact, whose strain energy is the learned potential's, at the chemical potentials given, and against the pure element for any added atoms. A relaxation has settled once its forces are under 0.12 eV/Å and the next step promises under 0.03 eV, or once they are under 0.35 eV/Å and two steps have gained under 0.03 eV.", "check_against_measurements": {"summary": "This method failed its comparison with measurements on such contacts. Against published electron barriers of 13 contacts on GaN and AlN, it was 1.16 eV off (root mean square), though studies of n-type and p-type layers differ by more than that among themselves. Within one study, the difference between two contacts was 1.00 eV off, which is worse than the 0.42 eV of predicting none. AlGaN₂, BN, most compounds and interface energies are unchecked. That comparison came before the search was made to favour stoichiometric faces, and a rerun of most of its cases was still worse than predicting none. The calculated gaps of GaN and AlN are 3.15 and 5.61 eV, against a measured 3.43 (Liu et al., MRS Proceedings) and 6.02 (Physical Review B 82, 075208, 2010). So these values are this method's, and aren't known to be a real contact's.", "properties": {}}, "notes": ["every interface is clean and at 0 K; the search lets the outer 3 to 4 Å of each crystal mix, which for a reactive metal can take up most or all of the contact, as that may be only 11 Å thick", "the search is short and can miss the lowest arrangement, and the barriers have no image lowering or band bending", "the k-mesh is shifted to leave out the zone's centre, so states at a band's very edge aren't sampled; a negative barrier means that the Fermi level lies in the band, and its size is rough", "VASP supplied the band edges' small steps from the k-mesh to the true extrema, and the spin–orbit shift"], "caution": "Some of these results are doubtful; see the notes after them.", "electron_barrier_eV": 0.8, "hole_barrier_eV": 2.35, "hse06_band_gap_eV": 3.15, "interface_energy_J_per_m2": 1.72, "values_are": "means over the cells", "cells_without_a_result": 0, "barrier_standard_error_eV": 0.27, "barrier_standard_error_is": "from the 0.27 eV by which such a contact's cells usually scatter", "chemical_potentials_against_the_elements_eV": {"Ga": -0.65, "N": -0.65, "Co": -0.62, "Si": -0.31}, "cells": [{"contact_face": "(311)", "contact_strains_percent": [-2.0, -3.8], "area_angstrom2": 66.2, "formula": "Co24Ga63N65Si47", "electron_barrier_eV": 0.8, "hole_barrier_eV": 2.35, "interface_energy_J_per_m2": 1.72, "rough_electron_barriers_at_the_semiconductors_upper_and_lower_faces_from_the_field_in_its_middle_eV": [0.93, 0.67], "k_mesh": [4, 4, 1], "largest_force_eV_per_angstrom": 0.105, "relaxation_settled": true, "thickest_mixed_layer_angstrom": 1.7, "contact_atoms": 71, "contact_atoms_over_3.6_angstrom_from_the_semiconductors": 46, "structure_from_the_learned_potential": {"lattice_angstrom": [[-6.377, 0.0, 0.0], [-3.188, -10.388, 0.0], [0.766, 2.665, 35.563]], "species": ["Si", "Si", "Si", "Si", "Si", "Si", "Co", "Co", "Co", "Si", "Si", "Si", "Co", "Si", "Si", "Co", "Co", "N", "Si", "Si", "Si", "Ga", "Ga", "Ga", "N", "N", "N", "Si", "N", "N", "N", "Ga", "N", "Ga", "N", "Ga", "Ga", "Ga", "Ga", "N", "N", "Ga", "N", "Ga", "N", "N", "N", "N", "N", "Ga", "Ga", "Ga", "Ga", "Ga", "N", "Ga", "N", "Ga", "N", "Ga", "N", "Ga", "N", "Ga", "N", "Ga", "N", "Ga", "N", "Ga", "N", "Ga", "N", "Ga", "N", "Ga", "N", "Ga", "N", "Ga", "N", "Ga", "N", "Ga", "N", "Ga", "N", "Ga", "N", "Ga", "N", "Ga", "N", "Ga", "N", "Ga", "N", "Ga", "N", "Ga", "N", "Ga", "N", "Ga", "N", "Ga", "N", "Ga", "N", "Ga", "N", "Ga", "N", "Ga", "N", "Ga", "N", "Ga", "Ga", "Ga", "Ga", "N", "N", "N", "N", "N", "N", "Ga", "Ga", "Ga", "Ga", "N", "N", "Ga", "N", "Ga", "N", "Ga", "N", "N", "Ga", "N", "N", "Ga", "Ga", "Ga", "N", "N", "Ga", "Si", "Co", "Si", "Si", "Co", "Si", "Si", "Co", "Si", "Si", "Si", "Co", "Co", "Co", "Si", "Si", "Si", "Si", "Si", "Si", "Co", "Co", "Co", "Si", "Si", "Si", "Si", "Si", "Si", "Co", "Co", "Co", "Si", "Si", "Si", "Si", "Si", "Si", "Co", "Co", "Co", "Si", "Si", "Si", "Si", "Si", "Si", "Co", "Co", "Co"], "cartesian_positions_angstrom": [[-5.524, -0.675, -14.92], [-3.26, -7.737, -14.929], [-4.341, -4.268, -14.955], [-2.234, -5.506, -14.341], [-3.224, -2.068, -14.183], [-7.678, -8.764, -13.604], [-5.368, -2.652, -13.769], [-3.387, -9.564, -13.514], [-4.377, -6.188, -13.65], [-1.163, -3.302, -13.539], [-6.552, -6.642, -13.398], [-5.506, -10.273, -12.965], [-4.43, -0.509, -12.792], [-6.596, -1.219, -12.649], [-5.519, -4.556, -12.496], [-7.774, -5.07, -12.295], [-2.214, -1.993, -12.064], [-4.7, -9.206, -11.855], [-4.331, -7.532, -11.81], [-4.376, -2.523, -11.669], [-8.344, -7.104, -11.677], [-4.741, -0.036, -10.353], [-4.76, -10.308, -10.13], [-4.782, -5.067, -10.155], [-4.749, -7.056, -10.132], [-1.668, -1.858, -10.107], [-4.817, -2.096, -10.013], [-7.938, -5.178, -10.05], [-7.961, -7.02, -9.915], [-6.399, -9.721, -9.265], [-3.11, -9.74, -9.266], [-6.489, -2.597, -9.223], [-3.06, -4.598, -9.208], [-6.336, -7.788, -9.186], [-6.491, -4.596, -9.173], [-3.147, -2.598, -9.136], [-3.181, -7.807, -9.109], [-3.196, 0.002, -7.394], [-6.356, -0.016, -7.393], [-6.4, -1.97, -7.379], [-6.358, -7.161, -7.351], [-3.175, -5.208, -7.318], [-3.196, -1.956, -7.331], [-6.389, -5.209, -7.311], [-3.193, -7.156, -7.313], [-4.775, -9.759, -6.479], [-7.967, -9.757, -6.457], [-4.782, -4.552, -6.458], [-1.597, -4.55, -6.416], [-4.802, -2.591, -6.441], [-1.597, -2.589, -6.414], [-7.957, -7.806, -6.422], [-4.783, -7.808, -6.408], [-1.594, -5.197, -4.576], [-7.969, -7.152, -4.603], [-4.782, -5.19, -4.591], [-4.784, -7.148, -4.597], [-7.97, -10.39, -4.598], [-4.787, -1.959, -4.608], [-4.781, -10.385, -4.606], [-1.594, -1.951, -4.595], [-3.188, -7.789, -3.682], [-3.188, -9.746, -3.682], [-6.377, -7.789, -3.682], [-6.377, -9.746, -3.682], [-6.377, -2.595, -3.682], [-6.377, -4.552, -3.682], [-3.188, -2.595, -3.682], [-3.188, -4.552, -3.682], [-6.377, -5.192, -1.841], [-6.377, -7.148, -1.841], [-3.188, -5.192, -1.841], [-3.188, -7.148, -1.841], [-6.377, -10.386, -1.841], [-3.188, -1.955, -1.841], [-3.188, -10.386, -1.841], [-6.377, -1.955, -1.841], [-7.971, -7.789, -0.92], [-7.971, -9.746, -0.92], [-4.783, -7.789, -0.92], [-4.783, -9.746, -0.92], [-4.783, -2.595, -0.92], [-4.783, -4.552, -0.92], [-1.594, -2.595, -0.92], [-1.594, -4.552, -0.92], [-4.783, -5.192, 0.92], [-4.783, -7.148, 0.92], [-1.594, -5.192, 0.92], [-7.971, -7.148, 0.92], [-4.783, -10.386, 0.92], [-1.594, -1.955, 0.92], [-7.971, -10.386, 0.92], [-4.783, -1.955, 0.92], [-6.377, -7.789, 1.841], [-6.377, -9.746, 1.841], [-3.188, -7.789, 1.841], [-3.188, -9.746, 1.841], [-3.188, -2.595, 1.841], [-3.188, -4.552, 1.841], [-6.377, -2.595, 1.841], [-6.377, -4.552, 1.841], [-3.188, -5.192, 3.682], [-3.188, -7.148, 3.682], [-6.377, -5.192, 3.682], [-6.377, -7.148, 3.682], [-3.188, -10.386, 3.682], [-6.377, -1.955, 3.682], [-6.377, -10.386, 3.682], [-3.188, -1.955, 3.682], [-4.785, -7.79, 4.597], [-4.781, -9.747, 4.621], [-7.969, -7.792, 4.588], [-7.972, -9.749, 4.622], [-1.594, -2.591, 4.591], [-1.592, -4.546, 4.586], [-4.781, -2.591, 4.591], [-4.787, -4.547, 4.586], [-4.798, -5.193, 6.402], [-7.964, -5.192, 6.404], [-1.586, 0.002, 6.458], [-4.784, -0.0, 6.458], [-7.969, -7.152, 6.431], [-1.59, -1.947, 6.437], [-4.776, -1.948, 6.439], [-4.79, -7.155, 6.451], [-3.192, -4.531, 7.272], [-6.383, -4.546, 7.342], [-3.178, -7.817, 7.329], [-6.37, -2.584, 7.341], [-3.182, -2.579, 7.344], [-6.392, -7.788, 7.367], [-6.372, -9.745, 7.403], [-3.186, -9.764, 7.43], [-3.237, -5.234, 9.038], [-3.161, -7.178, 9.146], [-6.361, -5.205, 9.17], [-6.355, -1.937, 9.186], [-3.181, 0.024, 9.228], [-3.171, -1.932, 9.214], [-6.421, -7.158, 9.22], [-6.351, 0.016, 9.294], [-1.649, -4.57, 9.979], [-4.749, -4.646, 10.057], [-1.57, -2.585, 10.084], [-4.764, -7.59, 10.119], [-4.758, -2.674, 10.171], [-7.935, -9.68, 10.243], [-4.787, -9.656, 10.256], [-8.007, -7.668, 10.292], [-2.194, -4.951, 11.591], [-4.372, -5.661, 11.817], [-7.683, -10.262, 11.902], [-5.05, -9.737, 11.998], [-5.311, -1.901, 12.34], [-6.403, -6.32, 12.447], [-1.14, -2.648, 12.498], [-2.167, -6.923, 12.68], [-5.402, -3.999, 13.123], [-4.397, -7.612, 12.988], [-0.265, -0.52, 13.359], [-6.535, -8.585, 13.273], [-2.526, -0.973, 13.495], [-7.58, -4.693, 13.562], [-3.434, -5.27, 13.945], [-8.672, -8.901, 13.887], [-4.502, -1.83, 14.31], [-2.323, -3.071, 14.761], [-7.554, -6.612, 14.808], [-6.736, -10.016, 15.049], [-3.33, -7.285, 15.025], [-4.429, -3.784, 15.308], [-5.698, -0.201, 15.401], [-6.582, -4.4, 15.632], [-1.447, -0.835, 15.707], [-5.475, -7.888, 15.35], [-3.547, -9.026, 16.614], [-4.413, -5.72, 16.433], [-5.581, -2.199, 16.551], [-5.723, -9.524, 16.965], [-6.526, -6.458, 16.787], [-1.366, -2.819, 16.822], [-2.339, -6.921, 17.115], [-3.476, -3.492, 17.363], [-4.65, 0.098, 17.421], [-2.465, -1.21, 18.054], [-6.788, -8.097, 18.376], [-7.662, -4.776, 18.041], [-4.583, -1.888, 18.571], [-8.959, -8.61, 18.653], [-3.388, -5.482, 18.525], [-4.697, -9.3, 19.027], [-5.551, -5.997, 18.823], [-6.727, -2.563, 18.905], [-4.537, -3.834, 19.777], [-5.667, -0.271, 19.758], [-3.654, -7.17, 20.074], [-6.679, -4.582, 20.15], [-1.45, -0.914, 20.024], [-5.812, -7.629, 20.467]]}, "structure_relaxed_in_r2scan": {"lattice_angstrom": [[-6.377, 0.0, 0.0], [-3.188, -10.388, 0.0], [0.746, 2.651, 35.583]], "species": ["Si", "Si", "Si", "Si", "Si", "Si", "Co", "Co", "Co", "Si", "Si", "Si", "Co", "Si", "Si", "Co", "Co", "N", "Si", "Si", "Si", "Ga", "Ga", "Ga", "N", "N", "N", "Si", "N", "N", "N", "Ga", "N", "Ga", "N", "Ga", "Ga", "Ga", "Ga", "N", "N", "Ga", "N", "Ga", "N", "N", "N", "N", "N", "Ga", "Ga", "Ga", "Ga", "Ga", "N", "Ga", "N", "Ga", "N", "Ga", "N", "Ga", "N", "Ga", "N", "Ga", "N", "Ga", "N", "Ga", "N", "Ga", "N", "Ga", "N", "Ga", "N", "Ga", "N", "Ga", "N", "Ga", "N", "Ga", "N", "Ga", "N", "Ga", "N", "Ga", "N", "Ga", "N", "Ga", "N", "Ga", "N", "Ga", "N", "Ga", "N", "Ga", "N", "Ga", "N", "Ga", "N", "Ga", "N", "Ga", "N", "Ga", "N", "Ga", "N", "Ga", "N", "Ga", "Ga", "Ga", "Ga", "N", "N", "N", "N", "N", "N", "Ga", "Ga", "Ga", "Ga", "N", "N", "Ga", "N", "Ga", "N", "Ga", "N", "N", "Ga", "N", "N", "Ga", "Ga", "Ga", "N", "N", "Ga", "Si", "Co", "Si", "Si", "Co", "Si", "Si", "Co", "Si", "Si", "Si", "Co", "Co", "Co", "Si", "Si", "Si", "Si", "Si", "Si", "Co", "Co", "Co", "Si", "Si", "Si", "Si", "Si", "Si", "Co", "Co", "Co", "Si", "Si", "Si", "Si", "Si", "Si", "Co", "Co", "Co", "Si", "Si", "Si", "Si", "Si", "Si", "Co", "Co", "Co"], "cartesian_positions_angstrom": [[-5.521, -0.658, -14.912], [-3.253, -7.724, -14.925], [-4.337, -4.263, -14.964], [-2.227, -5.486, -14.373], [-3.238, -2.06, -14.178], [-7.685, -8.75, -13.609], [-5.384, -2.642, -13.788], [-3.39, -9.587, -13.561], [-4.355, -6.161, -13.625], [-1.162, -3.304, -13.564], [-6.538, -6.616, -13.393], [-5.494, -10.276, -12.957], [-4.432, -0.477, -12.77], [-6.596, -1.212, -12.663], [-5.525, -4.548, -12.484], [-7.814, -5.061, -12.318], [-2.209, -2.012, -12.084], [-4.715, -9.223, -11.822], [-4.332, -7.55, -11.802], [-4.374, -2.496, -11.696], [-8.372, -7.092, -11.696], [-4.727, -0.029, -10.346], [-4.754, -10.293, -10.119], [-4.8, -5.074, -10.172], [-4.75, -7.06, -10.108], [-1.652, -1.83, -10.071], [-4.799, -2.09, -10.018], [-7.948, -5.158, -10.08], [-7.958, -6.999, -9.925], [-6.393, -9.711, -9.242], [-3.101, -9.724, -9.252], [-6.479, -2.586, -9.224], [-3.068, -4.586, -9.213], [-6.341, -7.78, -9.192], [-6.512, -4.577, -9.17], [-3.133, -2.592, -9.145], [-3.176, -7.79, -9.115], [-3.193, 0.006, -7.395], [-6.351, -0.007, -7.398], [-6.392, -1.961, -7.37], [-6.36, -7.155, -7.347], [-3.176, -5.2, -7.337], [-3.196, -1.953, -7.325], [-6.398, -5.204, -7.324], [-3.191, -7.149, -7.308], [-4.771, -9.756, -6.471], [-7.963, -9.754, -6.448], [-4.785, -4.551, -6.458], [-1.601, -4.547, -6.413], [-4.799, -2.591, -6.443], [-1.595, -2.586, -6.421], [-7.957, -7.804, -6.426], [-4.784, -7.804, -6.414], [-1.596, -5.196, -4.583], [-7.968, -7.15, -4.599], [-4.782, -5.19, -4.599], [-4.784, -7.146, -4.593], [-7.97, -10.391, -4.601], [-4.786, -1.959, -4.603], [-4.781, -10.385, -4.61], [-1.594, -1.95, -4.592], [-3.188, -7.789, -3.682], [-3.188, -9.746, -3.682], [-6.377, -7.789, -3.682], [-6.377, -9.746, -3.682], [-6.377, -2.595, -3.682], [-6.377, -4.552, -3.682], [-3.188, -2.595, -3.682], [-3.188, -4.552, -3.682], [-6.377, -5.192, -1.841], [-6.377, -7.148, -1.841], [-3.188, -5.192, -1.841], [-3.188, -7.148, -1.841], [-6.377, -10.386, -1.841], [-3.188, -1.955, -1.841], [-3.188, -10.386, -1.841], [-6.377, -1.955, -1.841], [-7.971, -7.789, -0.92], [-7.971, -9.746, -0.92], [-4.783, -7.789, -0.92], [-4.783, -9.746, -0.92], [-4.783, -2.595, -0.92], [-4.783, -4.552, -0.92], [-1.594, -2.595, -0.92], [-1.594, -4.552, -0.92], [-4.783, -5.192, 0.92], [-4.783, -7.148, 0.92], [-1.594, -5.192, 0.92], [-7.971, -7.148, 0.92], [-4.783, -10.386, 0.92], [-1.594, -1.955, 0.92], [-7.971, -10.386, 0.92], [-4.783, -1.955, 0.92], [-6.377, -7.789, 1.841], [-6.377, -9.746, 1.841], [-3.188, -7.789, 1.841], [-3.188, -9.746, 1.841], [-3.188, -2.595, 1.841], [-3.188, -4.552, 1.841], [-6.377, -2.595, 1.841], [-6.377, -4.552, 1.841], [-3.188, -5.192, 3.682], [-3.188, -7.148, 3.682], [-6.377, -5.192, 3.682], [-6.377, -7.148, 3.682], [-3.188, -10.386, 3.682], [-6.377, -1.955, 3.682], [-6.377, -10.386, 3.682], [-3.188, -1.955, 3.682], [-4.785, -7.791, 4.603], [-4.78, -9.748, 4.62], [-7.968, -7.794, 4.593], [-7.971, -9.75, 4.62], [-1.594, -2.592, 4.598], [-1.59, -4.547, 4.578], [-4.78, -2.592, 4.598], [-4.787, -4.549, 4.583], [-4.795, -5.193, 6.408], [-7.956, -5.195, 6.402], [-1.577, -0.001, 6.465], [-4.777, -0.004, 6.466], [-7.961, -7.154, 6.426], [-1.583, -1.948, 6.438], [-4.768, -1.951, 6.439], [-4.786, -7.155, 6.449], [-3.182, -4.53, 7.256], [-6.382, -4.547, 7.338], [-3.173, -7.817, 7.334], [-6.362, -2.585, 7.354], [-3.175, -2.581, 7.362], [-6.386, -7.788, 7.38], [-6.364, -9.746, 7.398], [-3.176, -9.764, 7.43], [-3.224, -5.225, 9.028], [-3.142, -7.168, 9.135], [-6.356, -5.205, 9.177], [-6.339, -1.934, 9.184], [-3.158, 0.019, 9.228], [-3.161, -1.934, 9.221], [-6.413, -7.153, 9.223], [-6.336, 0.011, 9.305], [-1.649, -4.56, 9.988], [-4.739, -4.625, 10.007], [-1.55, -2.567, 10.11], [-4.743, -7.562, 10.142], [-4.752, -2.677, 10.206], [-7.909, -9.701, 10.241], [-4.769, -9.651, 10.244], [-8.005, -7.686, 10.294], [-2.209, -4.945, 11.601], [-4.4, -5.639, 11.81], [-7.624, -10.314, 11.906], [-5.057, -9.731, 11.996], [-5.37, -1.909, 12.336], [-6.433, -6.297, 12.441], [-1.184, -2.646, 12.51], [-2.207, -6.914, 12.65], [-5.442, -3.997, 13.121], [-4.403, -7.602, 12.934], [-0.298, -0.52, 13.368], [-6.551, -8.539, 13.27], [-2.555, -0.978, 13.485], [-7.609, -4.686, 13.578], [-3.457, -5.264, 13.938], [-8.68, -8.895, 13.837], [-4.527, -1.809, 14.302], [-2.361, -3.065, 14.788], [-7.561, -6.631, 14.767], [-6.753, -9.998, 15.03], [-3.34, -7.291, 14.998], [-4.484, -3.767, 15.296], [-5.713, -0.173, 15.4], [-6.629, -4.414, 15.657], [-1.475, -0.832, 15.714], [-5.482, -7.88, 15.307], [-3.578, -9.008, 16.606], [-4.428, -5.712, 16.415], [-5.615, -2.168, 16.551], [-5.758, -9.461, 16.967], [-6.52, -6.498, 16.784], [-1.397, -2.81, 16.856], [-2.343, -6.919, 17.069], [-3.511, -3.515, 17.367], [-4.687, 0.122, 17.435], [-2.491, -1.16, 18.051], [-6.81, -8.078, 18.41], [-7.672, -4.779, 18.045], [-4.597, -1.876, 18.567], [-8.992, -8.554, 18.639], [-3.399, -5.526, 18.514], [-4.726, -9.29, 19.054], [-5.574, -5.997, 18.855], [-6.738, -2.573, 18.918], [-4.533, -3.822, 19.798], [-5.686, -0.236, 19.751], [-3.673, -7.17, 20.088], [-6.685, -4.552, 20.141], [-1.46, -0.911, 20.017], [-5.832, -7.623, 20.504]]}}], "notes_on_the_results": {"known_limit": "This design's search didn't favour stoichiometric faces.", "notes": ["the chemical potentials given are in the middle of the range that the two crystals allow; the search could add or remove atoms at those, as if from a reservoir, and the interface energy includes what that gained; had the two crystals been their only source, with pure elements left over, the same cells would give about 1.9 J/m², or less if those elements reacted in turn", "in its cell the two crystals have mixed, so the interface isn't abrupt: the barrier there is that of the mixed layer found, and not of the contact's own crystal and face, and the interface energy includes the heat of that reaction, as far as this thin cell and short search let it go"]}, "run_times": ["structure search with the learned potential PET-MAD (199 atoms): 901 s on 16 vCPUs (AMD EPYC).", "r²SCAN relaxation in our DFT code (199 atoms): 212 s on 16 vCPUs (AMD EPYC).", "r²SCAN single point in our DFT code (199 atoms): 2,526 s on 16 vCPUs (Intel Xeon)."]}